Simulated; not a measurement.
{"series": "Core levels after a step on amorphous SiO₂ with 4.1 OH per nm²: first Si(nPr)L₃ binds at O–H and loses L as HL; and in this step H₂O replaces the grafted group's L with OH, releasing HL", "what_changes": "the ligand L", "about": "These values are gathered from the members' own records, and the series may have further members that aren't given here. A pair of members is compared in the methods that have both. The methods disagree on it if two put it in opposite orders, each by more than any stated margin, and it's otherwise too close to tell if one is within that margin. Signs are counted likewise. A percentage is null where the mean size is within the margin. Agreement between methods doesn't show that they're right.", "quantities": [{"quantity": "Si 2p3/2 binding energy from the clean face's vacuum level, in eV", "methods_and_checks": ["Plane-wave PAW DFT in VASP 6.6.1, as the difference of total energies with and without a core hole, corrected on a surface for the hole's periodic images. Each functional takes the same structure, which r²SCAN+rVV10 in our DFT code relaxed, mostly from a learned potential's proposal. Each element's binding energies are tied to one measured line, so the functionals' agreement on their size shows little, and it's their changes between members that test them. The runs have a frozen core, and on our test molecules r²SCAN's 2p shifts of Al, Si, P and S were on average 6 to 7% larger than all-electron PySCF's, by up to 0.6 eV, and some metals' were off by as large a share or more. A small shift whose initial- and final-state parts nearly cancel can be off by a larger one. A member with unlike atoms of an element gives the sort that its note names. Unless the quantity names an element, that atom can be of another element from one member to the next, as the one that binds comes first. Outside metals each face has its own zero, its vacuum level, so a change of binding energy between faces includes that of their potentials, and spectra wouldn't show it as it stands. Members can differ in their site and coverage, and their own records have the known errors."], "members": [{"member": "Cl", "note": "2p3/2 of Si in C3H8ClOSi, bonded to O, C and Cl, and to O of the surface; its sort is unchecked against measurements", "r²SCAN": 108.08, "HSE06": 108.14, "PBEsol": 107.89}, {"member": "OMe", "note": "2p3/2 of Si in C4H11O2Si, bonded to 2 O and C, and to O of the surface; its sort is unchecked against measurements", "r²SCAN": 107.48, "HSE06": 107.53, "PBEsol": 107.32}], "agreement": {"margin": 0.1, "all methods": {"on_each_member's_sign": {"agree": 2, "disagree": 0}, "on_each_pair's_order": {"agree": 1, "disagree": 0}}, "HSE06 against r²SCAN": {"on_each_member's_sign": {"agree": 2, "disagree": 0}, "on_each_pair's_order": {"agree": 1, "disagree": 0}, "mean_difference": 0.055, "mean_absolute_difference_as_percent_of_the_mean_size": 0.1, "mean_absolute_difference_in_changes_between_members_as_percent_of_their_mean_size": 1.7}, "PBEsol against r²SCAN": {"on_each_member's_sign": {"agree": 2, "disagree": 0}, "on_each_pair's_order": {"agree": 1, "disagree": 0}, "mean_difference": -0.175, "mean_absolute_difference_as_percent_of_the_mean_size": 0.2, "mean_absolute_difference_in_changes_between_members_as_percent_of_their_mean_size": 5.0}}}, {"quantity": "O 1s binding energy from the clean face's vacuum level, in eV", "methods_and_checks": ["Plane-wave PAW DFT in VASP 6.6.1, as the difference of total energies with and without a core hole, corrected on a surface for the hole's periodic images. Each functional takes the same structure, which r²SCAN+rVV10 in our DFT code relaxed, mostly from a learned potential's proposal. Each element's binding energies are tied to one measured line, so the functionals' agreement on their size shows little, and it's their changes between members that test them. The runs have a frozen core, and on our test molecules r²SCAN's 2p shifts of Al, Si, P and S were on average 6 to 7% larger than all-electron PySCF's, by up to 0.6 eV, and some metals' were off by as large a share or more. A small shift whose initial- and final-state parts nearly cancel can be off by a larger one. A member with unlike atoms of an element gives the sort that its note names. Unless the quantity names an element, that atom can be of another element from one member to the next, as the one that binds comes first. Outside metals each face has its own zero, its vacuum level, so a change of binding energy between faces includes that of their potentials, and spectra wouldn't show it as it stands. Members can differ in their site and coverage, and their own records have the known errors."], "members": [{"member": "Cl", "note": "1s of O in C3H8ClOSi, bonded to H and Si; its sort is unchecked against measurements", "r²SCAN": 538.2, "HSE06": 538.18, "PBEsol": 538.13}, {"member": "OMe", "note": "1s of O in C4H11O2Si, bonded to H and Si; its sort is unchecked against measurements", "r²SCAN": 538.09, "HSE06": 538.06, "PBEsol": 538.03}], "agreement": {"margin": 0.1, "all methods": {"on_each_member's_sign": {"agree": 2, "disagree": 0}, "on_each_pair's_order": {"agree": 0, "disagree": 0, "too_close_to_tell": 1}}, "HSE06 against r²SCAN": {"on_each_member's_sign": {"agree": 2, "disagree": 0}, "on_each_pair's_order": {"agree": 1, "disagree": 0}, "mean_difference": -0.025, "mean_absolute_difference_as_percent_of_the_mean_size": 0.0, "mean_absolute_difference_in_changes_between_members_as_percent_of_their_mean_size": 9.1}, "PBEsol against r²SCAN": {"on_each_member's_sign": {"agree": 2, "disagree": 0}, "on_each_pair's_order": {"agree": 0, "disagree": 0, "too_close_to_tell": 1}, "mean_difference": -0.065, "mean_absolute_difference_as_percent_of_the_mean_size": 0.0, "mean_absolute_difference_in_changes_between_members_as_percent_of_their_mean_size": 9.1}}}, {"quantity": "C 1s binding energy from the clean face's vacuum level, in eV", "methods_and_checks": ["Plane-wave PAW DFT in VASP 6.6.1, as the difference of total energies with and without a core hole, corrected on a surface for the hole's periodic images. Each functional takes the same structure, which r²SCAN+rVV10 in our DFT code relaxed, mostly from a learned potential's proposal. Each element's binding energies are tied to one measured line, so the functionals' agreement on their size shows little, and it's their changes between members that test them. The runs have a frozen core, and on our test molecules r²SCAN's 2p shifts of Al, Si, P and S were on average 6 to 7% larger than all-electron PySCF's, by up to 0.6 eV, and some metals' were off by as large a share or more. A small shift whose initial- and final-state parts nearly cancel can be off by a larger one. A member with unlike atoms of an element gives the sort that its note names. Unless the quantity names an element, that atom can be of another element from one member to the next, as the one that binds comes first. Outside metals each face has its own zero, its vacuum level, so a change of binding energy between faces includes that of their potentials, and spectra wouldn't show it as it stands. Members can differ in their site and coverage, and their own records have the known errors."], "members": [{"member": "Cl", "note": "1s of C in C3H8ClOSi, bonded to 2 H, C and Si; its sort is unchecked against measurements", "r²SCAN": 289.98, "HSE06": 290.05, "PBEsol": 290.05}, {"member": "OMe", "note": "1s of C in C4H11O2Si, bonded to 2 H, C and Si; its sort is unchecked against measurements", "r²SCAN": 289.63, "HSE06": 289.69, "PBEsol": 289.71}], "agreement": {"margin": 0.1, "all methods": {"on_each_member's_sign": {"agree": 2, "disagree": 0}, "on_each_pair's_order": {"agree": 1, "disagree": 0}}, "HSE06 against r²SCAN": {"on_each_member's_sign": {"agree": 2, "disagree": 0}, "on_each_pair's_order": {"agree": 1, "disagree": 0}, "mean_difference": 0.065, "mean_absolute_difference_as_percent_of_the_mean_size": 0.0, "mean_absolute_difference_in_changes_between_members_as_percent_of_their_mean_size": 2.9}, "PBEsol against r²SCAN": {"on_each_member's_sign": {"agree": 2, "disagree": 0}, "on_each_pair's_order": {"agree": 1, "disagree": 0}, "mean_difference": 0.075, "mean_absolute_difference_as_percent_of_the_mean_size": 0.0, "mean_absolute_difference_in_changes_between_members_as_percent_of_their_mean_size": 2.9}}}, {"quantity": "shift from the substrate's own line, of a surface atom that the species has changed, in eV", "methods_and_checks": ["Plane-wave PAW DFT in VASP 6.6.1, as the difference of total energies with and without a core hole, corrected on a surface for the hole's periodic images. Each functional takes the same structure, which r²SCAN+rVV10 in our DFT code relaxed, mostly from a learned potential's proposal. Each element's binding energies are tied to one measured line, so the functionals' agreement on their size shows little, and it's their changes between members that test them. The runs have a frozen core, and on our test molecules r²SCAN's 2p shifts of Al, Si, P and S were on average 6 to 7% larger than all-electron PySCF's, by up to 0.6 eV, and some metals' were off by as large a share or more. A small shift whose initial- and final-state parts nearly cancel can be off by a larger one. A member with unlike atoms of an element gives the sort that its note names. Unless the quantity names an element, that atom can be of another element from one member to the next, as the one that binds comes first. Outside metals each face has its own zero, its vacuum level, so a change of binding energy between faces includes that of their potentials, and spectra wouldn't show it as it stands. Members can differ in their site and coverage, and their own records have the known errors."], "members": [{"member": "Cl", "note": "1s of surface O bonded to Si, and to Si of the species; its sort is unchecked against measurements", "r²SCAN": -0.13, "HSE06": -0.12, "PBEsol": -0.11}, {"member": "OMe", "note": "1s of surface O bonded to Si, and to Si of the species; its sort is unchecked against measurements", "r²SCAN": -0.45, "HSE06": -0.44, "PBEsol": -0.42}], "agreement": {"margin": 0.1, "all methods": {"on_each_member's_sign": {"agree": 2, "disagree": 0}, "on_each_pair's_order": {"agree": 1, "disagree": 0}}, "HSE06 against r²SCAN": {"on_each_member's_sign": {"agree": 2, "disagree": 0}, "on_each_pair's_order": {"agree": 1, "disagree": 0}, "mean_difference": 0.01, "mean_absolute_difference_as_percent_of_the_mean_size": 3.4, "mean_absolute_difference_in_changes_between_members_as_percent_of_their_mean_size": 0.0}, "PBEsol against r²SCAN": {"on_each_member's_sign": {"agree": 2, "disagree": 0}, "on_each_pair's_order": {"agree": 1, "disagree": 0}, "mean_difference": 0.025, "mean_absolute_difference_as_percent_of_the_mean_size": 8.6, "mean_absolute_difference_in_changes_between_members_as_percent_of_their_mean_size": 3.1}}}]}